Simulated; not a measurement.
{"material": "amorphous La₄₃Al₂₂Hf₁₈Zr₁₇ oxynitride with 46% N", "nominal_atomic_percent": {"Al": 9.31, "Hf": 7.62, "La": 18.21, "N": 26.52, "O": 31.14, "Zr": 7.2}, "how_its_cells_were_made": "The learned potential PET-MAD-S 1.6 cooled 6 melts of about 99 atoms (starting temperature 3800 to 4400 K) at 83 to 98 K/ps, with its pressure corrected to DFT's, to 45% of their starting temperature, and then to 300 K in a few ps. VASP, in r²SCAN+rVV10 without spin, then relaxed each glass's atoms and volume at 0 K. Springs kept the hot anions from pairing. So fast a quench leaves more disorder than a real glass has, and the composition may really crystallise or unmix.", "cell": "Number 2 of 6. One cell's values scatter about the glass's.", "atoms_in_the_cell": {"Al": 8, "Hf": 8, "La": 18, "N": 26, "O": 30, "Zr": 7}, "structure": {"method": "A learned potential's quench, last relaxed in r²SCAN+rVV10 by our DFT code.", "cubic_cell_side_angstrom": 11.4, "positions_angstrom": {"Al": [[1.61, 6.17, 3.79], [7.95, 4.77, 3.43], [7.81, 1.12, 6.43], [1.97, 1.53, 5.99], [10.81, 6.07, 10.59], [8.4, 6.8, 8.91], [10.48, 4.83, 2.09], [5.82, 3.36, 1.32]], "Hf": [[4.91, 5.96, 3.36], [1.67, 3.53, 8.77], [9.87, 3.71, 8.74], [11.27, 2.44, 0.0], [4.51, 4.96, 9.57], [5.79, 0.52, 0.77], [3.55, 5.96, 6.4], [0.03, 8.94, 10.25]], "La": [[9.19, 7.27, 4.84], [6.0, 9.27, 10.16], [3.4, 9.17, 2.36], [7.12, 2.33, 9.76], [1.13, 9.47, 5.28], [5.79, 8.82, 6.12], [8.98, 10.87, 11.39], [10.84, 0.55, 8.16], [10.11, 2.9, 5.07], [2.41, 2.91, 3.18], [2.17, 5.54, 0.59], [10.5, 7.89, 1.87], [6.74, 5.22, 6.79], [7.21, 6.25, 0.75], [0.43, 6.32, 7.29], [3.04, 11.29, 8.54], [5.58, 0.81, 4.17], [3.05, 7.82, 9.05]], "N": [[7.32, 11.26, 2.36], [9.29, 3.66, 2.85], [1.44, 1.43, 1.3], [2.6, 5.3, 8.3], [9.65, 2.11, 9.89], [5.97, 1.04, 6.67], [9.93, 10.12, 9.32], [8.0, 1.41, 4.57], [11.25, 6.07, 3.23], [7.88, 7.61, 7.25], [1.59, 9.61, 9.32], [0.71, 7.23, 11.32], [2.74, 2.22, 7.59], [10.19, 7.22, 9.23], [10.8, 8.19, 6.39], [1.25, 11.4, 6.66], [7.16, 2.18, 0.76], [8.93, 10.91, 6.52], [4.23, 0.47, 10.64], [5.48, 7.46, 2.16], [4.48, 2.05, 1.66], [0.0, 4.41, 9.98], [5.15, 6.81, 5.26], [3.0, 5.29, 2.84], [6.27, 4.52, 2.7], [10.09, 1.16, 1.11]], "O": [[8.77, 2.42, 7.25], [10.41, 9.48, 3.65], [10.41, 0.77, 3.71], [8.4, 4.97, 5.17], [6.91, 11.39, 10.43], [8.14, 8.71, 1.1], [4.68, 9.44, 8.31], [0.98, 2.46, 4.87], [2.1, 7.87, 3.67], [8.28, 4.99, 8.79], [2.53, 7.74, 6.77], [0.42, 3.93, 1.35], [5.78, 4.3, 11.14], [7.67, 9.1, 4.39], [4.02, 6.52, 10.74], [9.76, 5.75, 0.63], [5.58, 3.58, 8.38], [5.32, 9.91, 0.98], [1.82, 10.64, 3.22], [3.06, 3.7, 10.46], [5.03, 9.95, 3.93], [7.22, 7.33, 10.1], [4.99, 6.29, 8.05], [1.79, 5.53, 5.45], [11.39, 3.55, 7.4], [4.68, 4.26, 5.79], [8.35, 6.44, 2.86], [1.23, 1.74, 9.96], [11.21, 9.94, 0.71], [3.54, 1.7, 5.04]], "Zr": [[9.41, 9.06, 7.58], [8.96, 10.84, 4.42], [0.24, 0.03, 2.2], [8.53, 1.78, 2.31], [3.05, 1.82, 0.05], [4.58, 2.55, 6.83], [6.72, 9.17, 2.5]]}}, "density": {"method": "The volume that VASP's r²SCAN+rVV10 gave after the learned potential's quench.", "known_error": "It was 4% from the measured density (root mean square) in 45 oxide glasses and dense films.", "g_per_cm3": 6.31}, "thermal_conductivity": {"method": "Calculated by the harmonic theory of Allen and Feldman, in r²SCAN+rVV10 without spin, by our plane-wave PAW DFT code. That relaxed the cell's atoms again at its volume, to 0.003 eV/Å, and found its force constants by perturbation theory, at 500 eV and Γ. They were interpolated to 4×4×4 wavevectors, with the long-ranged forces of the Born charges. A mode's diffusivity sums its couplings to the others by the heat flux, and we gave that sum's delta function a Gaussian's standard deviation of 1.1 meV, which is four spacings of the lower half of the modes. The modes have Bose–Einstein statistics, and the structure is frozen at every temperature. Anharmonicity, the long free paths of sound waves, any electrons' heat and a film's interfaces are left out.", "known_error": "It usually reads low, and it failed its check on films. For about 55 bulk oxide glasses at room temperature, it gave a median 0.8 of the measured value, and 0.65 to 1.1 for eight in ten. About a quarter of those were measured as diffusivities, which we multiplied by our own heat capacities. For 19 oxide and nitride films the median was 0.8 too, but that range was 0.5 to 1.6, and it predicted the changes between one laboratory's films no better than assuming none. In–Zn and In–Ga–Zn oxides read 0.45 to 0.75, and no oxide of Hf or Zr could be checked. Other temperatures are nearly unchecked, and the cold values can be much lower still, as Si₃N₄'s was at 100 K.", "at_300_k_w_per_m_k": 0.727, "along_x_y_and_z_at_300_k_w_per_m_k": [0.718, 0.736, 0.726], "by_temperature_w_per_m_k": {"100 K": 0.383, "150 K": 0.516, "200 K": 0.612, "250 K": 0.679, "300 K": 0.727, "400 K": 0.785, "500 K": 0.816, "600 K": 0.835}}, "dielectric_response": {"method": "Perturbation theory in r²SCAN+rVV10 by our DFT code, on a shifted 2×2×2 mesh, with the ions' part from the harmonic modes at Γ. One soft mode can dominate that part in a cell.", "known_error": "These weren't themselves checked against measurements. In 356 oxide cells both constants were a median 2% above those of a method in VASP, whose static constant erred by about 25% against measured oxides. That one was 1.6 to 1.8 times too high for five of nine films with much La or Zr, and only 0.4 to 0.6 of the four highest measured constants, those of Nb₂O₅, SrTa₂O₆, LaLuO₃ and a bismuth borate.", "electronic_dielectric_constant": 5.31, "static_dielectric_constant": 23.8, "mean_born_charges_e": {"Al": 2.62, "Hf": 4.38, "La": 4.13, "N": -3.19, "O": -2.63, "Zr": 4.51}}, "run_times": ["r²SCAN+rVV10 relaxation, perturbation theory with a field and Allen–Feldman sums in our DFT code (97 atoms): 712 s on 16 vCPUs (AMD EPYC)."]}